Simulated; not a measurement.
{"formula": "Ti3O3N2", "space_group": "Cm", "property": "point defect", "of": {"defect": "O on N's site", "site": ["N", "2a", 0.8192, 0, 0.0599]}, "method": {"name": "DD-RSH-CAM supercell at one k-point, with the atoms held where r²SCAN left them after a search in PBEsol, and corrected for its size", "program": "Our DFT code for the hybrid's energies, with VASP 6.6.1 for the search and the defect's orbitals, our DFT code for the band gap and the permittivities, and pydefect 0.10.1 for the correction", "known_error": "This sort of defect wasn't checked systematically, but donors' levels deeper than 0.1 eV were 0.4 eV from measured ones on average, and anion vacancies' 0.2 eV. Those checks against measurement, and any on this hybrid's levels in the notes, took its energies from VASP, and weren't repeated with our DFT code's, which are used here."}, "notes": ["Only the nearest neighbours are listed, so longer bonds may be left out.", "The remaining notes are on the crystal's structure and ground state.", "The gap in r²SCAN is typically 20 to 30% too narrow, by our tests."], "caution": "Some of these results are doubtful; see the notes after them.", "values": {"host_band_gap_eV": 3.47, "stable_charges": [1, 0], "further_charges_may_be_stable": true, "transition_levels": [{"charges": "+1/0", "above_valence_band_eV": 2.95, "below_conduction_band_eV": 0.52}]}, "structure": {"cell": {"a": 9.812, "b": 3.777, "c": 9.899, "beta": 90.57}, "sites": [["Ti", "2a", 0, 0, 0], ["Ti", "2a", 0.0079, 0, 0.3932], ["Ti", "2a", 0.0652, 0, 0.6951], ["Ti", "2a", 0.675, 0, 0.1936], ["Ti", "2a", 0.7204, 0, 0.4966], ["Ti", "2a", 0.73, 0, 0.8882], ["O", "2a", 0.1121, 0, 0.1842], ["O", "2a", 0.5503, 0, 0.0184], ["O", "2a", 0.6155, 0, 0.6898], ["O", "2a", 0.8186, 0, 0.3256], ["O", "2a", 0.909, 0, 0.8215], ["O", "2a", 0.9099, 0, 0.559], ["N", "2a", 0.1694, 0, 0.8663], ["N", "2a", 0.1708, 0, 0.5209], ["N", "2a", 0.5591, 0, 0.3649], ["N", "2a", 0.8192, 0, 0.0599]], "relaxed_in": "r²SCAN", "starting_structure": "a calculated one from the Alexandria database"}, "ground_state": {"method": "r²SCAN", "program": "our DFT code", "energy_above_hull_meV_per_atom": 36, "magnetic_order": "none"}, "notes_on_the_results": {"notes": ["Charges from +1 to −1 were calculated, in a supercell of 80 atoms whose images lie 9.8 Å apart. There, at one mean-value k-point, away from Γ, VASP relaxed twelve defect structures with PBEsol, and then, with r²SCAN, the best at each charge that the defect held. A relaxation stops, often at its first step in the second functional, once it is predicted to gain under 4 meV more in the first or 8 meV in the second, and that gain is counted. One that runs out of steps may have up to 50 meV left. The size correction (after Kumagai and Oba) uses a static permittivity of 26 to 57 by axis. Of three sites it is on the one that is lowest at a charge of +1, by 0.21 and 0.26 eV in PBEsol. Its other charges were started only there, and on another site its levels may differ. Of the four sites that N has, only three were calculated.", "VASP then ran DD-RSH-CAM on two of the defect's structures and on the perfect cell, with the atoms held. Those are the states that were stable in r²SCAN or might become so, and the hybrid hasn't tested any other charge. The valence-band top is the perfect cell's highest level, moved by r²SCAN's step from its k-point to the true top, and the gap of 3.5 eV is DD-RSH-CAM's by our DFT code. DD-RSH-CAM's share of exact exchange falls from 100% at short range to 13% at long range, which is the inverse of the crystal's electronic permittivity, and is half way between at 0.3 Å. Where a band edge is made of d levels whose shell isn't full, DD-RSH-CAM's gap can be far too wide: by 1 to 3 eV in the monoxides from MnO to NiO (Liu et al., 2020, J. Phys.: Condens. Matter 32, 015502). In our tests it is 0.7 eV too wide in TiO₂, whose shell is empty, and in LiCoO₂, whose cobalt has no moment, it is 6.5 eV where HSE06 gives 4.2. Our DFT code then ran each of VASP's DD-RSH-CAM supercells again, with its own PAW files, starting from VASP's spins, and sought no other spin. The hybrid's energies and forces, the potentials for its size corrections and the perfect cell's levels are all our DFT code's. VASP's runs give only the shapes and heights of the defect's orbitals, which decide whether a state counts, and the atoms' shares of the spin.", "As the Fermi level rises through the gap, the defect's charge goes from +1 to 0. (+1/0) lies 2.95 eV above the valence-band top and 0.52 eV below the conduction-band bottom. No negative state was found to be stable in the gap (but no starting structure put a second electron into the first one's distortion).", "Counting from the valence-band top, the study from r²SCAN's energies, in HSE06's gap of 3.0 eV, has (+1/0) at 2.83 eV. That puts (+1/0) 0.15 eV below HSE06's conduction-band bottom. That study's energy at a charge of 0 isn't plain r²SCAN's, whose self-interaction tends to spread a carrier. The trapped electron's energy is taken from its orbital, as calculated in the same structure without that carrier. Not all of that study's levels are settled. That study's figures are by VASP.", "At a charge of +1, it has 3 Ti at 1.93 to 2.03 Å, where N had 3 Ti at 1.88 to 1.95 Å. At a charge of 0, with one unpaired electron and 87% of the atoms' spin on one Ti, it has 3 Ti at 1.93 to 2.00 Å, where N had 3 Ti at 1.88 to 1.95 Å.", "At a charge of 0, DD-RSH-CAM leaves a force of 1.4 eV/Å, net of any in the perfect cell, on an atom, so that state might gain up to some tenths of an eV by relaxing.", "At a charge of −1 the extra electrons spread widely from each of the search's usual starting structures that settled in PBEsol, whose conduction band lies too low. So four distorted starting structures were relaxed again at a k-point where that band lies 0.06 eV higher. None gave a settled structure with those electrons localised in the gap. A DX centre isn't ruled out.", "The remaining notes are on the crystal's structure and ground state.", "Another structure of this formula, one from the Materials Project in space group Cm too but with its atoms arranged differently, lies 26 meV per atom below the crystal."]}, "run_times": {"this_property": ["Our DFT code, r²SCAN DFPT permittivity and Born charges with their ground state (16 atoms, 80 k-points, further k-points of its own for the field's response): 43 s on 16 vCPUs (Intel Xeon).", "Our DFT code, RPA@r²SCAN dielectric matrix at one q-point with its ground state (16 atoms, 4 k-points, 765 empty bands, 150 eV screening cutoff): 10 s on 16 vCPUs (AMD EPYC).", "Our DFT code, DD-RSH-CAM single point (16 atoms, 60 k-points): 2.0 min on 16 vCPUs (Intel Xeon).", "Our DFT code, DD-RSH-CAM's screened stand-in single point with band energies (16 atoms, 60 k-points, bands at 4 k-points): 2.7 min on 16 vCPUs (Intel Xeon).", "Our DFT code, r²SCAN single point (16 atoms, 48 k-points): 12 s on 4 vCPUs (AMD EPYC).", "Our DFT code, HSE06 single point with band energies (16 atoms, 60 k-points, bands at 4 k-points): 2.1 min on 16 vCPUs (AMD EPYC).", "Our DFT code, r²SCAN single point with band energies (16 atoms, 108 k-points, bands at 4 k-points): 21 s on 4 vCPUs (AMD EPYC).", "Our DFT code, r²SCAN DFPT Γ-point phonons, permittivity and Born charges with their ground state (16 atoms, 80 k-points, further k-points of its own for the field's response): 61 s on 16 vCPUs (AMD EPYC).", "pydefect, finite-size charge corrections, 19 runs: 2 to 3 s each on 4 vCPUs, summing to 46 s.", "Our DFT code, DD-RSH-CAM single point of a supercell, 3 runs (80 atoms, 1 k-point): from 2.3 min to 38 min (spin-polarised) on 4 vCPUs (Intel Xeon), summing to 53 min.", "Its runs, timed or not, include those on the perfect crystal, and the semilocal search for the defect's structures."]}}